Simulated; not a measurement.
{"formula": "ScGeSbO6", "space_group": "P4_2nm", "property": "point defect", "of": {"defect": "Zr on Sc's site"}, "method": {"name": "HSE06 supercell at one k-point, with the atoms held where r²SCAN left them after a search in PBEsol, and corrected for its size", "program": "VASP 6.6.1, with our DFT code for the band gap and the permittivities, and pydefect 0.10.1 for the correction"}, "notes": ["Charges from +1 to −1 were calculated, in a supercell of 90 atoms whose images lie 10.3 Å apart. There, at one mean-value k-point, away from Γ, VASP relaxed eleven defect structures with PBEsol, and then, with r²SCAN, the best at each charge that the defect held. A relaxation stops, often at its first step in the second functional, once it is predicted to gain under 4 meV more in the first or 8 meV in the second, and that gain is counted. One that runs out of steps may have up to 50 meV left. The size correction (after Kumagai and Oba) uses a static permittivity of 12.4 to 14.9 by axis.", "Where Zr has a partly filled d or f shell, its levels are less sure, since its structures and spins come from semilocal functionals, and a hybrid too can misplace such a shell.", "Only the nearest neighbours are listed, so longer bonds may be left out.", "The remaining notes are on the crystal's structure and ground state.", "The gap in r²SCAN is typically 20 to 30% too narrow, by our tests."], "caution": "Some of these results are doubtful; see the notes after them.", "values": {"host_band_gap_eV": 3.79, "stable_charges": null, "transition_levels": [{"charges": "+1/-1", "above_valence_band_eV": null, "below_conduction_band_eV": null}]}, "structure": {"cell": {"a": 4.631, "c": 9.16}, "sites": [["Sc", "2a", 0, 0, 0], ["Ge", "2a", 0, 0, 0.332], ["Sb", "2a", 0, 0, 0.6668], ["O", "4c", 0.184, 0.184, 0.4934], ["O", "4c", 0.1955, 0.1955, 0.1784], ["O", "4c", 0.2069, 0.2069, 0.8257]], "relaxed_in": "r²SCAN", "starting_structure": "a calculated one from the Alexandria database"}, "ground_state": {"method": "r²SCAN", "program": "our DFT code", "energy_above_hull_meV_per_atom": 48, "magnetic_order": "none"}, "notes_on_the_results": {"notes": ["VASP then ran HSE06 on four of the defect's structures and on the perfect cell, with the atoms held. Those are the states that were stable in r²SCAN or might become so, with any other spin that lay lowest in PBEsol but that neither of the two could hold, and the hybrid hasn't tested any other charge. The valence-band top is the perfect cell's highest level, moved by r²SCAN's step from its k-point to the true top, and the gap of 3.8 eV is HSE06's by our DFT code. These values leave out spin–orbit coupling, which hardly changes the ground state's gap.", "As the Fermi level rises through the gap, the defect's charge seems to go from +1 to −1. (+1/−1) isn't settled: at a charge of 0, the study in r²SCAN, with self-interaction taken out, traps its electron, and the hybrid binds it less than that study does, and by under 0.6 eV if at all, on a structure from that study. Whatever that state's energy, the charges +1 and −1 cross 3.63 eV above the valence-band top and 0.15 eV below the conduction-band bottom, so the donor level is at least that deep. The charge of −1 may not be stable at all, since the state at a charge of 0 may lie lower.", "Counting from the valence-band top, the study from r²SCAN's energies, in the same gap, has (+1/0) at 3.44 eV. That study's energy at a charge of 0 isn't plain r²SCAN's, whose self-interaction tends to spread a carrier. The trapped electron's energy is taken from its orbital, as calculated in the same structure without that carrier. Not all of that study's levels are settled.", "At a charge of +1, it has 6 O at 2.08 Å, where Sc had 6 O at 2.08 Å. At a charge of −1, it has 6 O at 1.96 to 2.14 Å, where Sc had 6 O at 2.08 Å.", "With self-interaction taken out, the study in r²SCAN traps an electron 0.35 eV from the conduction-band bottom, at a charge of 0. Methods can differ by half an eV or more on such a carrier, even on one structure.", "These further numbers aren't settled. A state at a charge of 0 isn't counted, since a carrier is bound less than in r²SCAN with its self-interaction taken out. If it is counted, then by HSE06's own states, at +1, 0 and −1, (+1/0) lies 0.14 eV inside the conduction band.", "No starting structure put a second electron into the first one's distortion, so a state with two may lie lower than any here, which would deepen its level or add one.", "HSE06 often makes so wide a gap too narrow, by a few tenths of an eV or, in the widest, by over 2 eV, so levels may lie further from one edge or both than is given, and one just inside the true gap may be missed.", "The remaining notes are on the crystal's structure and ground state.", "The crystal lies 48 meV per atom above another structure of this formula, one from our own calculations in space group P321."], "on_the_method": {"known_error": "Twenty donors' levels were 0.13 eV from measured ones on average, but the eight deeper than 0.1 eV were 0.3 off and the worst 1.2."}}, "run_times": {"this_property": ["Our DFT code, r²SCAN single point (18 atoms, 75 k-points): 6 s on 4 vCPUs (AMD EPYC).", "Our DFT code, HSE06 single point (18 atoms, 75 k-points): 30 s on 16 vCPUs (AMD EPYC).", "Our DFT code, r²SCAN single point with band energies (18 atoms, 128 k-points, bands at 4 k-points): 9 s on 4 vCPUs (AMD EPYC).", "Our DFT code, r²SCAN DFPT Γ-point phonons, permittivity and Born charges with their ground state (18 atoms, 64 k-points, further k-points of its own for the field's response): 41 s on 16 vCPUs (AMD EPYC).", "pydefect, finite-size charge corrections, 19 runs: 2 to 3 s each on 4 vCPUs, summing to 42 s.", "Its runs, timed or not, include those on the perfect crystal, and the semilocal search for the defect's structures."]}}